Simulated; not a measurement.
{"formula": "Zr4NbRh3", "space_group": "P4/mmm", "property": "plasma frequency and Fermi velocity", "method": {"name": "r²SCAN", "program": "The DFT code and BoltzTraP2 26.3.1", "known_error": "In our tests on 28 metals, its plasma frequencies missed the measured ones by 13% in the median and were mostly too high, most of all in the magnets Fe and FeSn, at 1.7 and 2.6 times the measured."}, "notes": ["BoltzTraP2 interpolated the bands from 900 irreducible k-points. The sums over the Fermi surface are at 300 K, without spin–orbit coupling. The plasma frequency is Drude's, unscreened. All electrons are taken to have one mean free path λ, which isn't calculated. Correlations that make electrons heavier are left out."], "structure": {"cell": {"a": 3.337, "c": 13.122}, "sites": [["Zr", "2g", 0, 0, 0.1323], ["Zr", "2g", 0, 0, 0.3777], ["Nb", "1c", 0.5, 0.5, 0], ["Rh", "1d", 0.5, 0.5, 0.5], ["Rh", "2h", 0.5, 0.5, 0.263]], "relaxed_in": "r²SCAN", "starting_structure": "a calculated one from the Alexandria database"}, "values": {"plasma_frequency_eV": 4.19, "rms_fermi_velocity_1e5_m_per_s": 4.0, "resistivity_times_mean_free_path_1e-16_ohm_m2": 12.0, "lowest_plasma_frequency_eV": 2.49, "highest_plasma_frequency_eV": 4.81, "resistivity_times_mean_free_path_along_best_axis_1e-16_ohm_m2": 9.18, "resistivity_times_mean_free_path_along_worst_axis_1e-16_ohm_m2": 31.3}, "ground_state": {"method": "r²SCAN", "program": "dft", "energy_above_hull_meV_per_atom": 50, "magnetic_order": "none"}, "notes_on_the_results": {"notes": ["The plasma frequency is 4.81 eV in the ab plane and 2.49 along c, with a root mean square of 4.19. On their own k-mesh, these sums have 0.76 states per eV and atom at the Fermi level.", "The resistivity times λ is 9.18 × 10⁻¹⁶ Ω m² in the ab plane and 31.3 along c, with a harmonic mean of 12.0."]}, "run_times": {"this_property": ["r²SCAN single point with band energies, 2 runs (8 atoms, 288 k-points): 13 s (bands at 63 k-points) and 19 s (bands at 156 k-points) on 4 vCPUs (AMD EPYC).", "r²SCAN single point with band energies, 5 runs (8 atoms, 288 k-points): from 10 s (bands at 360 k-points) to 17 s (bands at 900 k-points) on 16 vCPUs (AMD EPYC), summing to 66 s.", "BoltzTraP2, band interpolation and Boltzmann transport, 4 runs (8 atoms): from 4 s (7 bands, 63 irreducible k-points) to 8 s (8 bands, 900 irreducible k-points) on 4 vCPUs (AMD EPYC), summing to 22 s.", "Together these used 21 vCPU-minutes."]}}